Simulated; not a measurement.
{"formula": "C14H32CaN10O16", "space_group": "P-1", "property": "refractive index and optical absorption", "method": {"name": "r²SCAN+rVV10 by independent particles, moved to HSE06's gap, without excitons, local fields, phonons or spin–orbit coupling", "program": "dft", "known_error": "In our tests on three crystals of molecules or rare-gas atoms the refractive index was 6 to 9% too high, partly because their relaxed cells are denser than the measured ones."}, "notes": ["Local fields, which are strong in a molecule or a molecular ion, would lower the index most along its bonds, and can halve the birefringence, though they hardly changed a carbonate's.", "The onsets rest on HSE06's gap, which is too narrow in such crystals, and leave out excitons, which lower a real edge and so take back much of that error, or reverse it. In our two tests, that gap lay 0.3 and 0.4 eV above the measured edge of absorption.", "Coordinates of k are in the reciprocal axes of the conventional cell."], "caution": "Some of these results are doubtful; see the notes after them.", "structure": {"cell": {"a": 7.463, "b": 7.496, "c": 12.379, "alpha": 95.01, "beta": 97.79, "gamma": 109.79}, "sites": [["Ca", "1a", 0, 0, 0], ["C", "2i", 0.1107, 0.0576, 0.3432], ["C", "2i", 0.3145, 0.7173, 0.4868], ["C", "2i", 0.3415, 0.9183, 0.8531], ["C", "2i", 0.3417, 0.2475, 0.5076], ["C", "2i", 0.4419, 0.0622, 0.7809], ["C", "2i", 0.4591, 0.6722, 0.4356], ["C", "2i", 0.4577, 0.1011, 0.3648], ["O", "2i", 0.0582, 0.786, 0.1189], ["O", "2i", 0.1753, 0.4239, 0.7549], ["O", "2i", 0.2104, 0.9502, 0.8951], ["O", "2i", 0.2065, 0.2729, 0.5454], ["O", "2i", 0.2569, 0.2577, 0.11], ["O", "2i", 0.2602, 0.4864, 0.2852], ["O", "2i", 0.2591, 0.6007, 0.0356], ["O", "2i", 0.3966, 0.7787, 0.8677], ["N", "2i", 0.1322, 0.6507, 0.4372], ["N", "2i", 0.3081, 0.1373, 0.4057], ["N", "2i", 0.3595, 0.8286, 0.5843], ["N", "2i", 0.4132, 0.9843, 0.2701], ["N", "2i", 0.4318, 0.5595, 0.3403], ["H", "2i", 0.0371, 0.2884, 0.8389], ["H", "2i", 0.019, 0.1072, 0.3895], ["H", "2i", 0.0307, 0.6861, 0.4717], ["H", "2i", 0.0593, 0.9019, 0.333], ["H", "2i", 0.0961, 0.5715, 0.3614], ["H", "2i", 0.1061, 0.1073, 0.2633], ["H", "2i", 0.1158, 0.6967, 0.0864], ["H", "2i", 0.2593, 0.552, 0.7898], ["H", "2i", 0.238, 0.3902, 0.6963], ["H", "2i", 0.2582, 0.3439, 0.1766], ["H", "2i", 0.2613, 0.4721, 0.0364], ["H", "2i", 0.2744, 0.9274, 0.2272], ["H", "2i", 0.3045, 0.6514, 0.9699], ["H", "2i", 0.3313, 0.0761, 0.7185], ["H", "2i", 0.3833, 0.2409, 0.1215], ["H", "2i", 0.5136, 0.2004, 0.8334]], "relaxed_in": "r²SCAN+rVV10", "starting_structure": "a measured one from the Crystallography Open Database"}, "values": {"refractive_index_at_long_wavelengths": 1.67, "electronic_permittivity": 2.8, "refractive_index_at_589_nm": 1.72, "refractive_index_at_589_nm_by_polarisation": {"at 33° from b": 1.5, "at 3° from a": 1.71, "at 38° from c": 1.91}, "birefringence_at_long_wavelengths": 0.346, "birefringence_at_589_nm": 0.415, "abbe_number": 20, "onset_of_direct_absorption_at_1_per_μm_eV": 4.16, "onset_above_band_gap_eV": 0.89, "onset_of_direct_absorption_at_10_per_μm_eV": 4.21, "direct_absorption_at_589_nm_per_μm": 0, "efficiency_of_an_ideal_solar_cell_0.5_μm_thick_by_direct_absorption_percent": 0.4}, "ground_state": {"method": "r²SCAN+rVV10", "program": "dft", "energy_above_hull_meV_per_atom": 170, "magnetic_order": "none"}, "notes_on_the_results": {"notes": ["Every transition is moved up by 1.32 eV, which makes the least direct gap 3.29 eV, as in HSE06. That is also its band gap, to within 0.02 eV.", "The transition across r²SCAN+rVV10's least direct gap, at the zone-boundary point k = (0.5, 0, 0), is forbidden or nearly so: its Kane energy 2|p|²/m is under 0.01 eV. The first transition at that point whose mean Kane energy is 1 eV or more lies 1.18 eV higher.", "Direct absorption that is under 1 per μm, but can still matter in a thick piece, begins at the least direct gap of 3.29 eV.", "Some polarisation reaches 1 per μm at 3.31 eV, but from 3.64 to 4.05 eV none does, and only at 4.60 eV do they all. The first polarisation lies at 35° from c and the last at 32° from b, 19° apart. In between, the strongest absorption falls back to 0.00 per μm, at 3.83 eV.", "Up to 10 eV, the mean ε₂, smoothed by 0.1 eV, has peaks of 4.9 at 4.3 eV, 0.44 at 5.6 eV, 2.0 at 7.0 eV and 1.5 at 8.3 eV.", "A weaker band lies below the main absorption, and the onset at 1 per μm may be either's.", "The remaining notes are on the crystal's structure and ground state.", "In our tests on crystals of molecules, so narrow a gap in r²SCAN+rVV10 was typically 25 to 40% narrower than HSE06's, which may itself be too narrow."]}, "run_times": {"this_property": ["HSE06 single point with band energies (73 atoms, 18 k-points, bands at 7 k-points): 49 s on 32 vCPUs (Intel Xeon).", "r²SCAN+rVV10 single point with independent-particle optics (73 atoms, 32 k-points, 16-point k-mesh for the optics, 291 bands, k·p interpolation between the k-points): 67 s on 16 vCPUs (Intel Xeon).", "r²SCAN+rVV10 single point with independent-particle optics (73 atoms, 32 k-points, 1 k-point for the optics, 97 empty bands): 2.2 min on 16 vCPUs (Intel Xeon).", "Together these used 80 vCPU-minutes."]}}